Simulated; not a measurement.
{"series": "on α-cristobalite SiO₂(101) with 4.9 single silanols per nm²: first HfL₄ binds at O–H and loses L as HL; then H₂O replaces the grafted group's L with OH, releasing HL (twice); and in this step H₂O replaces the grafted group's L with OH, releasing HL", "what_changes": "the ligand L", "about": "These values are gathered from the members' own records, and the series may have further members that aren't given here. A pair of members is compared in the methods that have both. The methods disagree on it if two put it in opposite orders, each by more than any stated margin, and it's otherwise too close to tell if one is within that margin. Signs are counted likewise. A percentage is null where the mean size is within the margin. Agreement between methods doesn't show that they're right.", "quantities": [{"quantity": "the barrier from the lowest earlier minimum on the surface to the saddle, in eV", "methods_and_checks": ["Plane-wave PAW DFT on slabs in the DFT code, with no zero-point terms. A learned potential proposed the structures, r²SCAN+rVV10 converged them, and any other method is a single point on those. This sort of step missed our check against measurements. Against 4 measured apparent activation energies, of silanes with silica's OH and of water with Al–CH₃, with zero-point terms added, r²SCAN+rVV10 was off by 0.27 eV on average (31% of their mean size), and too low in 2. On the same structures the error was 0.26 eV (30%) in HSE06-D3(BJ), 0.28 eV (33%) in rev-vdW-DF2, 0.48 eV (56%) in RPBE. Of 5 differences over 0.3 eV between those cases, r²SCAN+rVV10 had the right sign in 3, and was off by 0.45 eV (55%) on average. One reference was measured in supercritical CO₂, and one is our slope through two measured rates. No barrier of a metal precursor, or on a nitride, was checked. As a rough test of energies, one molecule's ligand exchanges in r²SCAN+rVV10 released this share of a whole cycle's measured heat, which includes the film's condensation: 72% for Al₂O₃. RPBE has no dispersion term, so can put a state that dispersion binds, as it does a large adsorbed molecule, far too high. The methods' agreement is therefore also counted without it."], "members": [{"member": "Cl", "note": "Its own record lists a doubt. Its saddle is very loose, or another motion's.", "r²SCAN+rVV10": 0.89, "HSE06-D3(BJ)": 0.85, "rev-vdW-DF2": 0.75, "RPBE": 0.61, "ωB97M-V": 0.96}, {"member": "NEtMe", "r²SCAN+rVV10": 0.17, "HSE06-D3(BJ)": 0.15, "rev-vdW-DF2": 0.13, "RPBE": 0.16, "ωB97M-V": 0.23}], "agreement": {"margin": 0.03, "all methods but RPBE": {"on_each_member's_sign": {"agree": 2, "disagree": 0}, "on_each_pair's_order": {"agree": 1, "disagree": 0}}, "all methods": {"on_each_member's_sign": {"agree": 2, "disagree": 0}, "on_each_pair's_order": {"agree": 1, "disagree": 0}}, "HSE06-D3(BJ) against r²SCAN+rVV10": {"on_each_member's_sign": {"agree": 2, "disagree": 0}, "on_each_pair's_order": {"agree": 1, "disagree": 0}, "mean_difference": -0.03, "mean_absolute_difference_as_percent_of_the_mean_size": 5.7, "mean_absolute_difference_in_changes_between_members_as_percent_of_their_mean_size": 2.8}, "rev-vdW-DF2 against r²SCAN+rVV10": {"on_each_member's_sign": {"agree": 2, "disagree": 0}, "on_each_pair's_order": {"agree": 1, "disagree": 0}, "mean_difference": -0.09, "mean_absolute_difference_as_percent_of_the_mean_size": 17.0, "mean_absolute_difference_in_changes_between_members_as_percent_of_their_mean_size": 13.9}, "ωB97M-V against r²SCAN+rVV10": {"on_each_member's_sign": {"agree": 2, "disagree": 0}, "on_each_pair's_order": {"agree": 1, "disagree": 0}, "mean_difference": 0.065, "mean_absolute_difference_as_percent_of_the_mean_size": 12.3, "mean_absolute_difference_in_changes_between_members_as_percent_of_their_mean_size": 1.4}, "RPBE against r²SCAN+rVV10": {"on_each_member's_sign": {"agree": 2, "disagree": 0}, "on_each_pair's_order": {"agree": 1, "disagree": 0}, "mean_difference": -0.145, "mean_absolute_difference_as_percent_of_the_mean_size": 27.4, "mean_absolute_difference_in_changes_between_members_as_percent_of_their_mean_size": 37.5}}}, {"quantity": "the largest rise on the whole way from the reactants to the products, any desorption included, in eV", "methods_and_checks": ["Plane-wave PAW DFT on slabs in the DFT code, with no zero-point terms. A learned potential proposed the structures, r²SCAN+rVV10 converged them, and any other method is a single point on those. This sort of step missed our check against measurements. Against 4 measured apparent activation energies, of silanes with silica's OH and of water with Al–CH₃, with zero-point terms added, r²SCAN+rVV10 was off by 0.27 eV on average (31% of their mean size), and too low in 2. On the same structures the error was 0.26 eV (30%) in HSE06-D3(BJ), 0.28 eV (33%) in rev-vdW-DF2, 0.48 eV (56%) in RPBE. Of 5 differences over 0.3 eV between those cases, r²SCAN+rVV10 had the right sign in 3, and was off by 0.45 eV (55%) on average. One reference was measured in supercritical CO₂, and one is our slope through two measured rates. No barrier of a metal precursor, or on a nitride, was checked. As a rough test of energies, one molecule's ligand exchanges in r²SCAN+rVV10 released this share of a whole cycle's measured heat, which includes the film's condensation: 72% for Al₂O₃. RPBE has no dispersion term, so can put a state that dispersion binds, as it does a large adsorbed molecule, far too high. The methods' agreement is therefore also counted without it."], "members": [{"member": "Cl", "note": "Its own record lists a doubt.", "r²SCAN+rVV10": 1.21, "HSE06-D3(BJ)": 1.14, "rev-vdW-DF2": 1.02, "RPBE": 0.71, "ωB97M-V": 1.18}, {"member": "NEtMe", "r²SCAN+rVV10": 1.1, "HSE06-D3(BJ)": 1.01, "rev-vdW-DF2": 0.96, "RPBE": 0.16, "ωB97M-V": 1.12}], "agreement": {"margin": 0.03, "all methods but RPBE": {"on_each_member's_sign": {"agree": 2, "disagree": 0}, "on_each_pair's_order": {"agree": 1, "disagree": 0}}, "all methods": {"on_each_member's_sign": {"agree": 2, "disagree": 0}, "on_each_pair's_order": {"agree": 1, "disagree": 0}}, "HSE06-D3(BJ) against r²SCAN+rVV10": {"on_each_member's_sign": {"agree": 2, "disagree": 0}, "on_each_pair's_order": {"agree": 1, "disagree": 0}, "mean_difference": -0.08, "mean_absolute_difference_as_percent_of_the_mean_size": 6.9, "mean_absolute_difference_in_changes_between_members_as_percent_of_their_mean_size": 18.2}, "rev-vdW-DF2 against r²SCAN+rVV10": {"on_each_member's_sign": {"agree": 2, "disagree": 0}, "on_each_pair's_order": {"agree": 1, "disagree": 0}, "mean_difference": -0.165, "mean_absolute_difference_as_percent_of_the_mean_size": 14.3, "mean_absolute_difference_in_changes_between_members_as_percent_of_their_mean_size": 45.5}, "ωB97M-V against r²SCAN+rVV10": {"on_each_member's_sign": {"agree": 2, "disagree": 0}, "on_each_pair's_order": {"agree": 1, "disagree": 0}, "mean_difference": -0.005, "mean_absolute_difference_as_percent_of_the_mean_size": 2.2, "mean_absolute_difference_in_changes_between_members_as_percent_of_their_mean_size": 45.5}, "RPBE against r²SCAN+rVV10": {"on_each_member's_sign": {"agree": 2, "disagree": 0}, "on_each_pair's_order": {"agree": 1, "disagree": 0}, "mean_difference": -0.72, "mean_absolute_difference_as_percent_of_the_mean_size": 62.3, "mean_absolute_difference_in_changes_between_members_as_percent_of_their_mean_size": 400.0}}}, {"quantity": "the saddle's energy from the gas, in eV", "methods_and_checks": ["Plane-wave PAW DFT on slabs in the DFT code, with no zero-point terms. A learned potential proposed the structures, r²SCAN+rVV10 converged them, and any other method is a single point on those. This sort of step missed our check against measurements. Against 4 measured apparent activation energies, of silanes with silica's OH and of water with Al–CH₃, with zero-point terms added, r²SCAN+rVV10 was off by 0.27 eV on average (31% of their mean size), and too low in 2. On the same structures the error was 0.26 eV (30%) in HSE06-D3(BJ), 0.28 eV (33%) in rev-vdW-DF2, 0.48 eV (56%) in RPBE. Of 5 differences over 0.3 eV between those cases, r²SCAN+rVV10 had the right sign in 3, and was off by 0.45 eV (55%) on average. One reference was measured in supercritical CO₂, and one is our slope through two measured rates. No barrier of a metal precursor, or on a nitride, was checked. As a rough test of energies, one molecule's ligand exchanges in r²SCAN+rVV10 released this share of a whole cycle's measured heat, which includes the film's condensation: 72% for Al₂O₃. RPBE has no dispersion term, so can put a state that dispersion binds, as it does a large adsorbed molecule, far too high. The methods' agreement is therefore also counted without it."], "members": [{"member": "Cl", "note": "Its own record lists a doubt. Its saddle is very loose, or another motion's.", "r²SCAN+rVV10": 0.07, "HSE06-D3(BJ)": 0.15, "rev-vdW-DF2": 0.07, "RPBE": 0.28, "ωB97M-V": 0.16}, {"member": "NEtMe", "r²SCAN+rVV10": -0.59, "HSE06-D3(BJ)": -0.47, "rev-vdW-DF2": -0.48, "RPBE": 0.07, "ωB97M-V": -0.49}], "agreement": {"margin": 0.03, "all methods but RPBE": {"on_each_member's_sign": {"agree": 2, "disagree": 0}, "on_each_pair's_order": {"agree": 1, "disagree": 0}}, "all methods": {"on_each_member's_sign": {"agree": 1, "disagree": 1}, "on_each_pair's_order": {"agree": 1, "disagree": 0}}, "HSE06-D3(BJ) against r²SCAN+rVV10": {"on_each_member's_sign": {"agree": 2, "disagree": 0}, "on_each_pair's_order": {"agree": 1, "disagree": 0}, "mean_difference": 0.1, "mean_absolute_difference_as_percent_of_the_mean_size": 30.3, "mean_absolute_difference_in_changes_between_members_as_percent_of_their_mean_size": 6.1}, "rev-vdW-DF2 against r²SCAN+rVV10": {"on_each_member's_sign": {"agree": 2, "disagree": 0}, "on_each_pair's_order": {"agree": 1, "disagree": 0}, "mean_difference": 0.055, "mean_absolute_difference_as_percent_of_the_mean_size": 16.7, "mean_absolute_difference_in_changes_between_members_as_percent_of_their_mean_size": 16.7}, "ωB97M-V against r²SCAN+rVV10": {"on_each_member's_sign": {"agree": 2, "disagree": 0}, "on_each_pair's_order": {"agree": 1, "disagree": 0}, "mean_difference": 0.095, "mean_absolute_difference_as_percent_of_the_mean_size": 28.8, "mean_absolute_difference_in_changes_between_members_as_percent_of_their_mean_size": 1.5}, "RPBE against r²SCAN+rVV10": {"on_each_member's_sign": {"agree": 1, "disagree": 1}, "on_each_pair's_order": {"agree": 1, "disagree": 0}, "mean_difference": 0.435, "mean_absolute_difference_as_percent_of_the_mean_size": 131.8, "mean_absolute_difference_in_changes_between_members_as_percent_of_their_mean_size": 68.2}}}, {"quantity": "the adsorption energy, in eV", "methods_and_checks": ["Plane-wave PAW DFT on slabs in the DFT code, with no zero-point terms. A learned potential proposed the structures, r²SCAN+rVV10 converged them, and any other method is a single point on those. This sort of step missed our check against measurements. Against 4 measured apparent activation energies, of silanes with silica's OH and of water with Al–CH₃, with zero-point terms added, r²SCAN+rVV10 was off by 0.27 eV on average (31% of their mean size), and too low in 2. On the same structures the error was 0.26 eV (30%) in HSE06-D3(BJ), 0.28 eV (33%) in rev-vdW-DF2, 0.48 eV (56%) in RPBE. Of 5 differences over 0.3 eV between those cases, r²SCAN+rVV10 had the right sign in 3, and was off by 0.45 eV (55%) on average. One reference was measured in supercritical CO₂, and one is our slope through two measured rates. No barrier of a metal precursor, or on a nitride, was checked. As a rough test of energies, one molecule's ligand exchanges in r²SCAN+rVV10 released this share of a whole cycle's measured heat, which includes the film's condensation: 72% for Al₂O₃. RPBE has no dispersion term, so can put a state that dispersion binds, as it does a large adsorbed molecule, far too high. The methods' agreement is therefore also counted without it."], "members": [{"member": "Cl", "note": "Its own record lists a doubt.", "r²SCAN+rVV10": -0.82, "HSE06-D3(BJ)": -0.7, "rev-vdW-DF2": -0.68, "RPBE": -0.32, "ωB97M-V": -0.8}, {"member": "NEtMe", "r²SCAN+rVV10": -0.76, "HSE06-D3(BJ)": -0.62, "rev-vdW-DF2": -0.61, "RPBE": -0.09, "ωB97M-V": -0.73}], "agreement": {"margin": 0.03, "all methods but RPBE": {"on_each_member's_sign": {"agree": 2, "disagree": 0}, "on_each_pair's_order": {"agree": 1, "disagree": 0}}, "all methods": {"on_each_member's_sign": {"agree": 2, "disagree": 0}, "on_each_pair's_order": {"agree": 1, "disagree": 0}}, "HSE06-D3(BJ) against r²SCAN+rVV10": {"on_each_member's_sign": {"agree": 2, "disagree": 0}, "on_each_pair's_order": {"agree": 1, "disagree": 0}, "mean_difference": 0.13, "mean_absolute_difference_as_percent_of_the_mean_size": 16.5, "mean_absolute_difference_in_changes_between_members_as_percent_of_their_mean_size": 33.3}, "rev-vdW-DF2 against r²SCAN+rVV10": {"on_each_member's_sign": {"agree": 2, "disagree": 0}, "on_each_pair's_order": {"agree": 1, "disagree": 0}, "mean_difference": 0.145, "mean_absolute_difference_as_percent_of_the_mean_size": 18.4, "mean_absolute_difference_in_changes_between_members_as_percent_of_their_mean_size": 16.7}, "ωB97M-V against r²SCAN+rVV10": {"on_each_member's_sign": {"agree": 2, "disagree": 0}, "on_each_pair's_order": {"agree": 1, "disagree": 0}, "mean_difference": 0.025, "mean_absolute_difference_as_percent_of_the_mean_size": 3.2, "mean_absolute_difference_in_changes_between_members_as_percent_of_their_mean_size": 16.7}, "RPBE against r²SCAN+rVV10": {"on_each_member's_sign": {"agree": 2, "disagree": 0}, "on_each_pair's_order": {"agree": 1, "disagree": 0}, "mean_difference": 0.585, "mean_absolute_difference_as_percent_of_the_mean_size": 74.1, "mean_absolute_difference_in_changes_between_members_as_percent_of_their_mean_size": 283.3}}}, {"quantity": "the reaction energy, in eV", "methods_and_checks": ["Plane-wave PAW DFT on slabs in the DFT code, with no zero-point terms. A learned potential proposed the structures, r²SCAN+rVV10 converged them, and any other method is a single point on those. This sort of step missed our check against measurements. Against 4 measured apparent activation energies, of silanes with silica's OH and of water with Al–CH₃, with zero-point terms added, r²SCAN+rVV10 was off by 0.27 eV on average (31% of their mean size), and too low in 2. On the same structures the error was 0.26 eV (30%) in HSE06-D3(BJ), 0.28 eV (33%) in rev-vdW-DF2, 0.48 eV (56%) in RPBE. Of 5 differences over 0.3 eV between those cases, r²SCAN+rVV10 had the right sign in 3, and was off by 0.45 eV (55%) on average. One reference was measured in supercritical CO₂, and one is our slope through two measured rates. No barrier of a metal precursor, or on a nitride, was checked. As a rough test of energies, one molecule's ligand exchanges in r²SCAN+rVV10 released this share of a whole cycle's measured heat, which includes the film's condensation: 72% for Al₂O₃. RPBE has no dispersion term, so can put a state that dispersion binds, as it does a large adsorbed molecule, far too high. The methods' agreement is therefore also counted without it."], "members": [{"member": "Cl", "note": "Its own record lists a doubt.", "r²SCAN+rVV10": 0.39, "HSE06-D3(BJ)": 0.44, "rev-vdW-DF2": 0.35, "RPBE": 0.38, "ωB97M-V": 0.38}, {"member": "NEtMe", "r²SCAN+rVV10": -0.56, "HSE06-D3(BJ)": -0.51, "rev-vdW-DF2": -0.53, "RPBE": -0.74, "ωB97M-V": -0.57}], "agreement": {"margin": 0.03, "all methods but RPBE": {"on_each_member's_sign": {"agree": 2, "disagree": 0}, "on_each_pair's_order": {"agree": 1, "disagree": 0}}, "all methods": {"on_each_member's_sign": {"agree": 2, "disagree": 0}, "on_each_pair's_order": {"agree": 1, "disagree": 0}}, "HSE06-D3(BJ) against r²SCAN+rVV10": {"on_each_member's_sign": {"agree": 2, "disagree": 0}, "on_each_pair's_order": {"agree": 1, "disagree": 0}, "mean_difference": 0.05, "mean_absolute_difference_as_percent_of_the_mean_size": 10.5, "mean_absolute_difference_in_changes_between_members_as_percent_of_their_mean_size": 0.0}, "rev-vdW-DF2 against r²SCAN+rVV10": {"on_each_member's_sign": {"agree": 2, "disagree": 0}, "on_each_pair's_order": {"agree": 1, "disagree": 0}, "mean_difference": -0.005, "mean_absolute_difference_as_percent_of_the_mean_size": 7.4, "mean_absolute_difference_in_changes_between_members_as_percent_of_their_mean_size": 7.4}, "ωB97M-V against r²SCAN+rVV10": {"on_each_member's_sign": {"agree": 2, "disagree": 0}, "on_each_pair's_order": {"agree": 1, "disagree": 0}, "mean_difference": -0.01, "mean_absolute_difference_as_percent_of_the_mean_size": 2.1, "mean_absolute_difference_in_changes_between_members_as_percent_of_their_mean_size": 0.0}, "RPBE against r²SCAN+rVV10": {"on_each_member's_sign": {"agree": 2, "disagree": 0}, "on_each_pair's_order": {"agree": 1, "disagree": 0}, "mean_difference": -0.095, "mean_absolute_difference_as_percent_of_the_mean_size": 20.0, "mean_absolute_difference_in_changes_between_members_as_percent_of_their_mean_size": 17.9}}}]}